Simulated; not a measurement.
{"formula": "Cs4U2V2O13", "space_group": "Pmmn", "property": "refractive index and optical absorption", "method": {"name": "r²SCAN by independent particles, moved to HSE06's gap, without excitons, local fields, phonons or spin–orbit coupling", "program": "dft", "known_error": "In our tests on 54 crystals with direct gaps over 1.2 eV, it missed the refractive index measured below the gap by 3% on average, while Abbe numbers were about a quarter too high, and absorption near the edge was often only half the measured."}, "notes": ["The onsets share the error of HSE06's gap.", "The remaining notes are on the crystal's structure and ground state.", "Where empty 5f levels set the gap, that in r²SCAN can be far narrower than a hybrid functional's, and we haven't tested it against measurement.", "With spin–orbit coupling a gap in r²SCAN is usually too narrow, so it needn't be nearer the real one than the gap without."], "caution": "Some of these results are doubtful; see the notes after them.", "structure": {"origin_choice": 2, "cell": {"a": 8.449, "b": 13.66, "c": 7.189}, "sites": [["Cs", "2a", 0.25, 0.25, 0.2309], ["Cs", "2b", 0.25, 0.75, 0.8708], ["Cs", "4e", 0.25, 0.5542, 0.4877], ["U", "4c", 0, 0, 0], ["V", "4f", 0.0413, 0.25, 0.7148], ["O", "2a", 0.25, 0.25, 0.6688], ["O", "4e", 0.25, 0.5116, 0.9548], ["O", "4f", 0.5516, 0.25, 0.5142], ["O", "8g", -0.011, 0.1481, 0.8386], ["O", "8g", 0.0322, 0.0677, 0.2204]], "relaxed_in": "r²SCAN", "starting_structure": "a measured one from the Crystallography Open Database"}, "values": {"refractive_index_at_long_wavelengths": 1.86, "electronic_permittivity": 3.45, "refractive_index_at_589_nm": 1.9, "refractive_index_at_589_nm_by_polarisation": {"along a": 1.93, "along b": 1.86, "along c": 1.91}, "birefringence_at_long_wavelengths": 0.05, "birefringence_at_589_nm": 0.062, "abbe_number": 27, "onset_of_direct_absorption_at_1_per_μm_eV": 4.34, "onset_above_band_gap_eV": 0.37, "onset_of_direct_absorption_at_10_per_μm_eV": 4.44, "direct_absorption_at_589_nm_per_μm": 0, "efficiency_of_an_ideal_solar_cell_0.5_μm_thick_by_direct_absorption_percent": 0.0}, "ground_state": {"method": "r²SCAN", "program": "dft", "energy_above_hull_meV_per_atom": 0, "magnetic_order": "none"}, "notes_on_the_results": {"notes": ["Every transition is moved up by 1.54 eV, which makes the least direct gap 3.96 eV, as in HSE06. That is also its band gap.", "The transition across r²SCAN's least direct gap, at Γ, is forbidden or nearly so: its Kane energy 2|p|²/m is under 0.01 eV. The first transition at that point whose mean Kane energy is 1 eV or more lies 2.15 eV higher.", "Direct absorption that is under 1 per μm, but can still matter in a thick piece, begins at the least direct gap of 3.96 eV.", "Some polarisation reaches 1 per μm at 4.24 eV, and at 4.42 eV all of them do, a spread of 0.19 eV. By axis, it is first reached at 4.34 eV along a, 4.24 eV along b and 4.42 eV along c.", "Up to 11 eV, the mean ε₂, smoothed by 0.1 eV, has 7 peaks, of which the lowest in energy and the most prominent are 1.5 at 4.5 eV, 3.1 at 6.7 eV, 3.3 at 9.2 eV and 3.8 at 10.6 eV.", "With an empty 5f shell, the real absorption can begin far under HSE06's gap. UO₃'s begins about 1 eV under it (Wei et al., Chem. Sci. 16, 6744, 2025), and uranyl salts absorb from 2.5 eV (Skrodzki et al., Sci. Rep. 8, 11629, 2018), though our HSE06 gives UO₂F₂ a gap of 5.0 eV. If p, d or f levels of uranium form a band edge, spin–orbit coupling mixes them, which can brighten a weak or forbidden transition, though not one that parity forbids, and can shrink the spread between polarisations. r²SCAN misplaces the f levels of uranium, so the transitions from or to them are unreliable.", "Spin–orbit coupling, which is left out, narrows the least direct gap by 0.54 eV, and may move the onsets by as much.", "A uranyl group also absorbs light from about 2.5 eV (Skrodzki et al., 2018, Sci. Rep. 8, 11629), by an excitation within the group, which a band gap leaves out.", "The remaining notes are on the crystal's structure and ground state.", "The ground state's band edges weren't searched for again with spin–orbit coupling, so its gap with that may be too wide."]}, "run_times": {"this_property": ["HSE06 single point with band energies (42 atoms, 12 k-points, bands at 7 k-points): 7.5 min on 32 vCPUs (AMD EPYC).", "r²SCAN single point with independent-particle optics (42 atoms, 24 k-points, 12-point k-mesh for the optics, 395 bands, k·p interpolation between the k-points): 96 s on 16 vCPUs (AMD EPYC).", "r²SCAN single point with independent-particle optics (42 atoms, 24 k-points, 1 k-point for the optics, 134 empty bands): 52 s on 16 vCPUs (AMD EPYC).", "Together these used 4.6 vCPU-hours."]}}